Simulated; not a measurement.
{"conductor": "RhAl (CsCl type)", "boundary": "Σ51 (551)[1-10] symmetric tilt boundary", "disorientation_deg": 16.1, "series": ["The resistance of grain boundaries in RhAl (CsCl type): symmetric tilt about [1-10]", "The resistance of the Σ51 (551)[1-10] symmetric tilt boundary in cubic conductors"], "method": "Landauer transmission at zero bias between two semi-infinite perfect crystals, from plane-wave PAW DFT in our DFT code, in r²SCAN, PBEsol and LAK (the meta-GGA of Lebeda, Aschebrock and Kümmel), all on one structure. The junction's potential comes from a slab of 258 atoms, with about 15 Å or more of each crystal, k-points that span 57 Å or more, Fermi–Dirac occupations at 300 K and no search for lower electronic states. Each crystal's potential comes from a bulk run of its own. The plane waves fade out smoothly around 450 eV in r²SCAN, 360 eV in PBEsol and 570 eV in LAK. The conductance per area, G, is averaged over the electrons' energies at 300 K, with the atoms at rest, and is summed over 1,277 inequivalent k-points in r²SCAN, which the program refined. With G₁ and G₂ the perfect crystals' ballistic conductances, the specific resistance is 1/G − (1/G₁ + 1/G₂)/2, a formula that takes the arriving electrons' directions to be randomised. 1 fΩ m² is 10⁻¹⁵ Ω m². In r²SCAN, PBEsol and LAK we left out the program's second self-consistent run, at 300 K and on refined k-points.", "structure_found_by": "The clean boundary is flat, ordered and at 0 K. 2,570 trials on interatomic potentials, ranked by the learned potential PET-MAD, proposed its forms, at the crystal's own composition. r²SCAN relaxed the best in a periodic bicrystal, whose boundaries are about 12 Å apart, and this is the lowest that ended soundly, or the simplest that ties with it. It was then set between two perfect crystals at r²SCAN's lattice, which were held at the offset of that bicrystal's grains, and r²SCAN relaxed the 24 Å between them again, in a slab with about 7 Å or more of each.", "tests": "On 15 ordered grain boundaries in 11 conductors, 25 Å of each crystal in the slab changed the resistance by at most 0.5%. Relaxing a region about 10 Å thicker around each of those boundaries changed its resistance by at most 2%. As a second code, SIESTA with TBtrans repeated 200 of our smaller ordered boundaries in PBEsol, on the same structures and by the same formula. Of those, 95 had a guest, and 183 were drawn at random. It gave no result on 2 more. Our DFT code's whole resistance differed from SIESTA's by a median 1.3%, and by at most 20%.", "lab_check": "We found no usable measurement of the resistance of a boundary or fault in such a compound. On elemental metals' clean boundaries this method missed its lab check, as in earlier studies, since real polycrystals resisted up to several times as much.", "results": {"r²SCAN": {"specific_resistance_fOhm_m2": 2.89, "conductance_per_fOhm_m2": 0.1887, "perfect_crystal's_ballistic_conductance_per_fOhm_m2": 0.415, "percent_of_channels_reflected": 54.6, "program's_estimate_of_the_k_sum's_error_in_the_conductance_percent": 0.7}, "PBEsol": {"specific_resistance_fOhm_m2": 2.74, "conductance_per_fOhm_m2": 0.1963, "perfect_crystal's_ballistic_conductance_per_fOhm_m2": 0.424, "percent_of_channels_reflected": 53.7, "program's_estimate_of_the_k_sum's_error_in_the_conductance_percent": 0.7}, "LAK": {"specific_resistance_fOhm_m2": 3.23, "conductance_per_fOhm_m2": 0.1747, "perfect_crystal's_ballistic_conductance_per_fOhm_m2": 0.401, "percent_of_channels_reflected": 56.4, "program's_estimate_of_the_k_sum's_error_in_the_conductance_percent": 0.7}}, "range_across_methods_as_percent_of_their_mean": 16.8, "resistivity_that_one_such_boundary_across_a_line_every_10_nm_would_add_uOhm_cm": {"r²SCAN": 28.9, "PBEsol": 27.4, "LAK": 32.3}, "copper_calculated_likewise": {"boundary": "Σ5 (210)[001] symmetric tilt boundary", "specific_resistance_fOhm_m2": {"r²SCAN": 0.142, "PBEsol": 0.14, "LAK": 0.146}, "this_boundary's_over_that": {"r²SCAN": 20, "PBEsol": 20, "LAK": 22}}, "the_boundary": {"about": "In r²SCAN, for the clean boundary in the periodic bicrystal. A bond joins unlike atoms within 3.22 Å. An atom is disturbed if its neighbours lie, as a root mean square, over a tenth of the shortest bond from their places in either grain.", "lattice_constants_A": [2.979, 2.979, 2.979], "energy_J_m2": 1.497, "excess_volume_A3_per_A2": 0.38, "repeat's_area_A2": 63.4, "the_boundary's_plane_is": "no mirror or glide plane", "disturbed_atoms_per_nm2": 28.4, "net_bonds_missing_per_nm2": 14.2, "shortest_distances_A": {"bicrystal": {"Al–Al": 2.5, "Al–Rh": 2.36, "Rh–Rh": 2.76}, "bulk": {"Al–Al": 2.98, "Al–Rh": 2.58, "Rh–Rh": 2.98}}}, "its_electrons": {"method": "r²SCAN", "percent_reflected_at_0.15_eV_below_the_Fermi_level_at_it_and_0.15_eV_above": [54, 54, 57], "least_and_most_Bader_charge_e": {"between_the_crystals": {"Al": [1.71, 2.17], "Rh": [-2.75, -1.74]}, "in_the_lower_crystal": {"Al": 2.15, "Rh": -2.15}}}, "structure": {"repeat_in_the_plane_A": [[4.2123, 0.0, 0.0], [2.1061, 15.0409, 0.0]], "lower_crystal": {"fills_the_heights_below_A": -0.061, "vectors_A": [[4.2123, 0.0, 0.0], [-2.1061, 15.0409, 0.0], [0.0, -2.9492, 0.4171]], "atoms_A": [["Rh", 3.26, 11.58, 3.588], ["Al", 3.26, 10.4, 5.882]]}, "atoms_between_A": [["Al", 1.155, 6.568, 0.036], ["Rh", 3.262, 5.093, 0.254], ["Al", 1.156, 3.617, 0.453], ["Rh", 3.263, 2.141, 0.67], ["Al", 1.156, 0.665, 0.87], ["Rh", 5.368, 14.231, 1.085], ["Al", 3.262, 12.759, 1.291], ["Rh", 5.368, 11.284, 1.507], ["Al", 3.261, 9.811, 1.714], ["Rh", 5.367, 8.339, 1.925], ["Al", 3.262, 6.866, 2.129], ["Rh", 1.158, 5.39, 2.33], ["Al", 3.265, 3.912, 2.538], ["Rh", 1.16, 2.432, 2.743], ["Al", 3.265, 0.955, 2.957], ["Rh", 3.264, 14.521, 3.16], ["Al", 5.369, 13.051, 3.383], ["Rh", 3.262, 11.582, 3.597], ["Al", 5.366, 10.111, 3.81], ["Rh", 3.259, 8.64, 4.012], ["Al", 1.156, 7.164, 4.225], ["Rh", 3.266, 5.683, 4.404], ["Al", 1.163, 4.203, 4.618], ["Rh", 3.272, 2.722, 4.81], ["Al", 1.164, 1.236, 5.046], ["Rh", 5.372, 14.808, 5.233], ["Al", 3.261, 13.35, 5.484], ["Rh", 5.364, 11.886, 5.698], ["Al", 3.254, 10.437, 5.908], ["Rh", 5.358, 8.95, 6.097], ["Al", 3.258, 7.458, 6.309], ["Rh", 1.159, 5.97, 6.474], ["Al", 3.277, 4.49, 6.691], ["Rh", 1.181, 3.01, 6.875], ["Al", 3.281, 1.519, 7.107], ["Rh", 1.165, 0.053, 7.304], ["Al", 5.363, 13.635, 7.588], ["Rh", 3.247, 12.218, 7.844], ["Al", 5.346, 10.778, 8.03], ["Rh", 3.235, 9.281, 8.153], ["Al", 1.139, 7.746, 8.367], ["Rh", 3.258, 6.239, 8.522], ["Al", 1.198, 4.729, 8.812], ["Rh", 3.326, 3.276, 8.927], ["Al", 1.225, 1.789, 9.209], ["Rh", 3.284, 0.332, 9.334], ["Al", 3.247, 14.113, 10.011], ["Rh", 5.323, 12.589, 10.034], ["Al", 3.209, 11.143, 10.177], ["Rh", 5.31, 9.618, 10.236], ["Al", 3.225, 8.099, 10.294], ["Rh", 1.126, 6.531, 10.51], ["Al", 3.393, 4.895, 10.952], ["Rh", 1.353, 3.446, 11.049], ["Al", 3.481, 1.96, 11.099], ["Al", 5.245, 11.33, 12.313], ["Rh", 3.149, 9.845, 12.324], ["Rh", 3.13, 12.893, 12.345], ["Al", 5.264, 8.268, 12.33], ["Rh", 3.164, 6.892, 12.331], ["Al", 5.187, 14.422, 12.369], ["Rh", 0.81, 0.975, 12.981], ["Al", 2.892, 2.41, 13.485], ["Rh", 0.818, 3.779, 13.74], ["Al", 2.972, 5.142, 13.915], ["Rh", 0.978, 6.67, 14.224], ["Al", 3.088, 8.182, 14.36], ["Rh", 5.206, 9.69, 14.417], ["Al", 3.088, 11.191, 14.465], ["Rh", 5.18, 12.648, 14.6], ["Al", 3.047, 14.134, 14.706], ["Rh", 3.016, 0.497, 15.148], ["Al", 0.896, 1.96, 15.395], ["Rh", 3.014, 3.446, 15.795], ["Al", 0.926, 4.906, 15.972], ["Rh", 3.063, 6.404, 16.218], ["Al", 5.177, 7.901, 16.34], ["Rh", 3.075, 9.412, 16.512], ["Al", 5.174, 10.898, 16.618], ["Rh", 3.059, 12.349, 16.779], ["Al", 5.158, 13.791, 16.979], ["Rh", 0.936, 0.198, 17.255], ["Al", 3.038, 1.642, 17.503], ["Rh", 0.932, 3.134, 17.801], ["Al", 3.046, 4.63, 18.024], ["Rh", 0.949, 6.122, 18.238], ["Al", 3.06, 7.617, 18.403], ["Rh", 5.169, 9.102, 18.583], ["Al", 3.059, 10.585, 18.748], ["Rh", 5.161, 12.041, 18.928], ["Al", 3.053, 13.494, 19.131], ["Rh", 5.157, 14.95, 19.372], ["Al", 0.942, 1.367, 19.594], ["Rh", 3.048, 2.848, 19.852], ["Al", 0.945, 4.333, 20.059], ["Rh", 3.054, 5.824, 20.285], ["Al", 5.163, 7.314, 20.468], ["Rh", 3.058, 8.793, 20.665], ["Al", 5.163, 10.269, 20.851], ["Rh", 3.055, 11.735, 21.047], ["Al", 5.161, 13.196, 21.256], ["Rh", 3.055, 14.662, 21.472], ["Al", 3.054, 1.086, 21.692], ["Rh", 0.948, 2.563, 21.914], ["Al", 3.055, 4.044, 22.127], ["Rh", 0.949, 5.527, 22.339], ["Al", 3.057, 7.011, 22.547], ["Rh", 5.163, 8.486, 22.741], ["Al", 3.057, 9.962, 22.953], ["Rh", 5.162, 11.43, 23.145], ["Al", 3.056, 12.9, 23.365], ["Rh", 5.163, 14.369, 23.563], ["Al", 0.95, 0.8, 23.787], ["Rh", 3.057, 2.276, 23.987]], "upper_crystal": {"fills_the_heights_above_A": 24.097, "vectors_A": [[-4.2123, 0.0, 0.0], [2.1061, -15.0409, 0.0], [0.0, 2.9492, 0.4171]], "atoms_A": [["Rh", 3.058, 3.461, 15.651], ["Al", 3.058, 4.64, 17.945]]}}, "run_times": ["r²SCAN relaxation between two leads, in our DFT code (182 atoms): 351 s on 32 vCPUs (AMD EPYC).", "r²SCAN transmission in our DFT code, in which at least one calculation stopped for want of memory (258 atoms): 655 s on 32 vCPUs (Intel Xeon).", "r²SCAN transmission in our DFT code (258 atoms): 750 s on one H100.", "PBEsol transmission in our DFT code (258 atoms): 8,023 s on 32 vCPUs (AMD EPYC).", "LAK transmission in our DFT code, in which at least one calculation stopped for want of memory: 174 s on 32 vCPUs (AMD EPYC).", "LAK transmission in our DFT code (258 atoms): 962 s on one H100."]}